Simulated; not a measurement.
{"formula": "Ba6PtTi5O18", "space_group": "P3m1", "property": "lattice thermal conductivity", "of": {"temperature_K": 300}, "method": {"name": "the phonons' Boltzmann equation with three-phonon, four-phonon and isotope scattering, and wave-like tunnelling between branches, on forces from r²SCAN", "program": "The DFT code, phono3py 4.13 and FourPhonon 1.3, with our own scripts for the force constants", "known_error": "In our test of r²SCAN near 300 K on 44 crystals that are bonded in three dimensions, it lay typically 13% above single crystals' measured values and 50% above polycrystals', and one in ten was off by a factor of 2."}, "notes": ["The crystal is taken as perfectly ordered, and any mixing of its elements on one kind of site, as in a solid solution, would usually lower the conductivity, and greatly if their masses differ widely.", "The conductivity is a mean over directions, for the perfect lattice as it is at 0 K, whether or not that survives to this temperature.", "The force constants were fitted to the forces in 48 randomly displaced supercells, with Born charges found by perturbation theory with r²SCAN.", "The strongest bonds set the cubic forces' share, which says little of a loosely held atom.", "The carriers' medians are weighted by the heat that each mode carries, and that of the free path needn't be the product of the other two. These medians follow whichever modes still carry the heat, so more scattering can raise them.", "Branches are counted from the lowest at each wavevector.", "The phonons' mesh has 147 wavevectors, and a listed mode's share of the heat is that of all its equivalent wavevectors together. The modes nearest Γ also stand for the longer waves that the mesh misses, so their shares, and those of the lowest frequencies, depend on the mesh. The four-phonon rates are sampled at random, so the lifetime and share of a mode that is scattered mostly that way can be far off.", "Tunnelling between branches is in the conductivity, and is left out of the shares of the heat and of the medians.", "An element's sites are numbered in the order in which the structure lists them.", "Wavevectors q are in the reciprocal axes of the conventional cell.", "The values leave out spin–orbit coupling.", "The remaining notes are on the crystal's structure and ground state.", "In our tests on compounds of Rh, Ir, Pd, Pt or Au with oxygen or a halogen, the gap in r²SCAN was typically 30 to 50% narrower than HSE06's, which may itself be too wide.", "With spin–orbit coupling a gap in r²SCAN is usually too narrow, so it needn't be nearer the real one than the gap without."], "structure": {"cell": {"a": 5.732, "c": 14.091}, "sites": [["Ba", "1a", 0, 0, 0], ["Ba", "1a", 0, 0, 0.3074], ["Ba", "1b", "1/3", "2/3", 0.1535], ["Ba", "1b", "1/3", "2/3", 0.6533], ["Ba", "1c", "2/3", "1/3", 0.4965], ["Ba", "1c", "2/3", "1/3", 0.8077], ["Pt", "1a", 0, 0, 0.7487], ["Ti", "1a", 0, 0, 0.5526], ["Ti", "1b", "1/3", "2/3", 0.3987], ["Ti", "1b", "1/3", "2/3", 0.9012], ["Ti", "1c", "2/3", "1/3", 0.0541], ["Ti", "1c", "2/3", "1/3", 0.2448], ["O", "3d", 0.1664, 0.8336, 0.4882], ["O", "3d", 0.1707, 0.8293, 0.8313], ["O", "3d", 0.4973, 0.5027, 0.3281], ["O", "3d", 0.5, 0.5, 0.9908], ["O", "3d", 0.8161, 0.1839, 0.1596], ["O", "3d", 0.8487, 0.1513, 0.6566]], "relaxed_in": "r²SCAN", "starting_structure": "a calculated one from the Materials Project"}, "values": {"conductivity_W_per_m_K": 2.4, "conductivity_by_axis_W_per_m_K": {"a": 2.5, "b": 2.5, "c": 2.2}, "isotopically_pure_conductivity_W_per_m_K": 2.4, "conductivity_in_100_nm_grains_W_per_m_K": 2.0, "conductivity_by_axis_within_one_100_nm_grain_W_per_m_K": {"a": 2.1, "b": 2.1, "c": 1.7}, "frequency_below_which_heat_is_carried_in_100_nm_grains_cm-1": {"50%": 63, "90%": 212}, "percent_of_heat_by_the_lowest_three_branches_in_100_nm_grains": 43, "lattice_thermal_diffusivity_mm2_per_s": 0.96, "isochoric_heat_capacity_MJ_per_m3_K": 2.49, "heat_carriers": {"median_free_path_nm": 24, "median_speed_km_per_s": 2.9, "median_lifetime_ps": 5.7, "percent_of_heat_capacity_that_carries_half_the_heat": 0.51}, "frequency_below_which_heat_is_carried_cm-1": {"50%": 56, "90%": 200}, "percent_of_heat_by_frequency_cm-1": {"0 to 50": 36, "50 to 100": 42, "100 to 150": 5, "150 to 200": 6, "200 to 250": 5, "250 to 300": 2, "over 300": 4}, "percent_of_heat_by_branch": {"1": 19, "2": 27, "3": 3, "4": 10, "5": 16, "6": 1, "7 to 90": 24}, "modes_that_carry_the_most_heat": [{"branch": 2, "at": "q = (1/7, 0, 1/3)", "equivalent_wavevectors": 6, "frequency_cm-1": 44, "speed_km_per_s": 3.2, "lifetime_ps": 20, "percent_of_heat": 7.9}, {"branch": 1, "at": "q = (1/7, 0, 0)", "equivalent_wavevectors": 6, "frequency_cm-1": 30, "speed_km_per_s": 3.0, "lifetime_ps": 19, "percent_of_heat": 7.7}, {"branch": 2, "at": "q = (0, 1/7, 1/3)", "equivalent_wavevectors": 6, "frequency_cm-1": 44, "speed_km_per_s": 3.2, "lifetime_ps": 17, "percent_of_heat": 6.6}, {"branch": 5, "at": "q = (0, 0, 1/3)", "equivalent_wavevectors": 2, "frequency_cm-1": 50, "speed_km_per_s": 5.9, "lifetime_ps": 12, "percent_of_heat": 5.9}, {"branch": 4, "at": "q = (1/7, 0, 0)", "equivalent_wavevectors": 6, "frequency_cm-1": 56, "speed_km_per_s": 5.0, "lifetime_ps": 5.0, "percent_of_heat": 5.7}, {"branch": 5, "at": "q = (1/7, 0, 1/3)", "equivalent_wavevectors": 6, "frequency_cm-1": 71, "speed_km_per_s": 4.7, "lifetime_ps": 6.3, "percent_of_heat": 5.2}, {"branch": 2, "at": "q = (1/7, 0, 0)", "equivalent_wavevectors": 6, "frequency_cm-1": 33, "speed_km_per_s": 3.2, "lifetime_ps": 9.7, "percent_of_heat": 4.7}, {"branch": 5, "at": "q = (0, 1/7, 1/3)", "equivalent_wavevectors": 6, "frequency_cm-1": 72, "speed_km_per_s": 4.4, "lifetime_ps": 5.7, "percent_of_heat": 4.2}], "heat_capacity_weighted_anharmonic_linewidth_percent_of_frequency": 3.4, "cubic_forces_at_classical_thermal_displacements_percent_of_harmonic": 14, "four_phonon_percent_of_heat_carrying_phonons_scattering": 16, "tunnelling_percent_of_conductivity": 27}, "ground_state": {"method": "r²SCAN", "program": "dft", "energy_above_hull_meV_per_atom": 0, "magnetic_order": "none"}, "notes_on_the_results": {"notes": ["The conductivity would be 17% higher without four-phonon scattering, and unchanged in the relaxation-time approximation.", "Our own correction for the longest sound waves, which phono3py's mesh samples poorly, gives 15% of the conductivity.", "The grains' walls are taken to scatter every phonon. The conductivity in grains includes 0.65 W/(m K) of tunnelling, which was calculated again with the walls' scattering added to the modes' widths. The values by axis within one grain include tunnelling.", "Tunnelling isn't calculated again for the mean values without four-phonon scattering and with one isotope of each element, but is held at 0.65 W/(m K).", "By the fitted force constants, the lowest optical mode at Γ is 48 cm⁻¹, moving the atoms mostly perpendicular to c, with 50% of its kinetic energy on Ba (27% on Ba2 and 10% on Ba6), 27% on Ti (13% on Ti5) and 14% on Pt; and the lowest mode of the waves that double the cell, at A, is 32 cm⁻¹, moving the atoms mostly perpendicular to c, with 60% of its kinetic energy on Ba (25% on Ba2 and 17% on Ba3), 23% on Ti (10% on Ti5) and 15% on O. Under 40 cm⁻¹ the fit can be off by tens of cm⁻¹, and can hide a weak instability. A mode can be low because its atoms are heavy, so these shares needn't show which atom is held most loosely.", "A separate calculation of its harmonic spectrum, by frozen waves, found no imaginary mode at its own wavevectors."]}, "run_times": {"this_property": ["Drawing of randomly displaced supercells: 3 s on 4 vCPUs (AMD EPYC).", "r²SCAN single point, 52 runs: from 10 s (90 atoms, 4 k-points) to 98 s (150 atoms, 6 k-points) on 16 vCPUs, summing to 23 min.", "r²SCAN DFPT permittivity and Born charges with their ground state (30 atoms, 50 k-points, further k-points of its own for the field's response): 5 s on one H100 GPU.", "phono3py and FourPhonon, phonon Boltzmann transport with three-phonon scattering and randomly sampled four-phonon processes, after a fit of force constants to given forces (30 atoms, 147 three-phonon q-points): 4.8 min on 16 vCPUs (AMD EPYC).", "Together these used 7.4 vCPU-hours and 5 s of an H100."]}}